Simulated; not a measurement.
{"formula": "CaGe2O5", "space_group": "Pbam", "property": "point defect", "of": {"defect": "O vacancy", "site": ["O", "4f", 0, 0.5, 0.2918]}, "method": {"name": "r²SCAN supercell at one k-point, searched from several starting structures in PBEsol, corrected for its size, and set against HSE06's band edges", "program": "VASP 6.6.1, with our DFT code for the band edges and the permittivity, and pydefect 0.10.1 for the correction", "known_error": "Seven anion vacancies' levels were 0.6 eV from measured ones on average; formation energies were 0.5 eV off for Schottky and Frenkel pairs, nearly all in halides, and a like calculation of neutral oxygen vacancies was 0.8 eV off."}, "notes": ["The remaining notes are on the crystal's structure and ground state.", "The measured crystal that matches it was made under high pressure, and may be only metastable at normal pressure.", "The gap in r²SCAN is typically 20 to 30% too narrow, by our tests."], "caution": "Some of these results are doubtful; see the notes after them.", "values": {"host_band_gap_eV": 4.88, "stable_charges": [2, 0], "further_charges_may_be_stable": true, "transition_levels": [{"charges": "+2/0", "above_valence_band_eV": 3.58, "below_conduction_band_eV": 1.3}], "formation_energy_with_fermi_level_at_valence_band_top_eV": {"+2": -5.0, "+1": -1.16, "0": 2.16}, "formation_energy_with_fermi_level_in_mid_gap_eV": -0.12, "growth_for_these_energies": {"favours_the_defect": "most", "chemical_potentials_from_elements_at_0_K_eV": {"O": -2.8}, "in_equilibrium_with": ["elemental Ge", "solid CaGeO₃ from the Materials Project"]}, "opposite_growth": {"chemical_potentials_from_elements_at_0_K_eV": {"O": -1.1}, "in_equilibrium_with": ["O₂ gas at 1000 K and 1 bar"], "adds_to_formation_energy_eV": 1.7}, "capture_of_a_carrier": {"charge_before": 0, "captures": "hole", "zero_phonon_line_eV": 3.33, "relaxation_energy_eV": 1.47, "mean_phonon_energy_meV": 55, "huang_rhys_factor": 26.5, "classical_barrier_to_nonradiative_capture_eV": 0.59, "emission_peak_if_radiative_eV": 1.86, "emission_width_at_300_K_eV": 0.75}}, "structure": {"cell": {"a": 7.314, "b": 8.294, "c": 5.722}, "sites": [["Ca", "4g", 0.1352, 0.3337, 0], ["Ge", "4e", 0, 0, 0.2466], ["Ge", "4h", 0.1086, 0.6458, 0.5], ["O", "4f", 0, 0.5, 0.2918], ["O", "4g", 0.1573, 0.0552, 0], ["O", "4h", 0.1567, 0.0719, 0.5], ["O", "8i", 0.1057, 0.7926, 0.2602]], "relaxed_in": "r²SCAN", "starting_structure": "a measured one from the Crystallography Open Database"}, "ground_state": {"method": "r²SCAN", "program": "our DFT code", "energy_above_hull_meV_per_atom": 0, "magnetic_order": "none"}, "notes_on_the_results": {"notes": ["Charges from +2 to 0 were calculated, in a supercell of 128 atoms whose images lie 11.4 Å apart. There, at one mean-value k-point, away from Γ, VASP relaxed nine defect structures with PBEsol, and then, with r²SCAN, the best at each charge that the defect held. A relaxation stops, often at its first step in the second functional, once it is predicted to gain under 4 meV more in the first or 8 meV in the second, and that gain is counted. One that runs out of steps may have up to 50 meV left. The size correction (after Kumagai and Oba) uses a static permittivity of 9.2 to 10.8 by axis. Of three sites it is on the one that is lowest at a charge of +2, by 1.15 and 1.49 eV in PBEsol. Its other charges were started only there, and on another site its levels may differ. Of the four sites that O has, only three were calculated.", "Aligned by the mean electrostatic potential, HSE06's valence-band top lies 0.79 eV below r²SCAN's, and its conduction-band bottom 0.33 eV above r²SCAN's, whose gap is 3.76 eV with the supercell's settings. Unless it is said below, a deep level stays put while those edges move, so its depth changes by that edge's shift.", "The level (+2/0) takes more than one electron at once (negative U), and there the charge +1 lies 0.25 eV higher.", "At a charge of +2, its 2 nearest Ge (at first 1.87 Å away) move about 0.25 Å outwards. At a charge of 0, its 2 nearest Ge (at first 1.87 Å away) move about 0.05 Å inwards.", "At a charge of 0 the defect can capture a hole from the valence-band top, which frees 3.33 eV. The atoms then move, by 3.0 amu^½ Å in mass-weighted distance, and give 1.47 eV to phonons, so the emission peaks at 1.86 eV. Of that relaxation, 0.30 eV is the correction for the cell's size, mostly for the ions' polarisation beyond it. The motion and its forces are only those within the cell. By the forces that set off that motion, the phonons' mean energy is 55 meV, and so the Huang–Rhys factor is 26. That makes the band 0.67 eV wide at half its height in the cold, and 0.75 eV at 300 K. The two states' parabolas cross 0.59 eV up, which is the classical barrier to capture without light. Any error in HSE06's gap passes into these energies. This capture is at the level (+1/0), 3.33 eV above the valence-band top and 1.55 eV below the conduction-band bottom. That isn't among the levels above, since the state at a charge of +1 misses being stable by 0.25 eV where it comes nearest. In that state, with one unpaired electron and 65% of the atoms' spin on two O and one Ge, its 2 nearest Ge (at first 1.87 Å away) move about 0.1 Å outwards. Stiff modes rule the phonons' mean energy, so the Huang–Rhys factor is a lower bound. The hole is taken from its band's edge, though by this method it first traps itself in this crystal, by 0.86 eV, which would lower the zero-phonon line by as much. In our tests in GaN, this method's emission peaks were 0.15 to 0.9 eV too low.", "No run was made at a negative charge, since the search stops where PBEsol shows no level of the defect's own for more electrons, so such a state isn't ruled out.", "O₂ is taken as no richer than at 1000 K and 1 bar, and all else is at 0 K. With the Fermi level less than 2.50 eV above the valence-band top its energy is below zero, so it would form until it had pushed the Fermi level back.", "HSE06 often makes so wide a gap too narrow, by a few tenths of an eV or, in the widest, by over 2 eV, so levels may lie further from one edge or both than is given, and one just inside the true gap may be missed. The edges' error also passes into the formation energies of charged states, and of those with a shallow or localised carrier."]}, "run_times": {"this_property": ["Our DFT code, r²SCAN single point (32 atoms, 24 k-points): 15 s on 4 vCPUs (AMD EPYC).", "Our DFT code, HSE06 single point with band energies (32 atoms, 16 k-points, bands at 1 k-point): 75 s on 16 vCPUs (AMD EPYC).", "Our DFT code, r²SCAN single point with band energies (32 atoms, 60 k-points, bands at 4 k-points): 20 s on 4 vCPUs (AMD EPYC).", "Our DFT code, r²SCAN DFPT Γ-point phonons, permittivity and Born charges with their ground state (32 atoms, 24 k-points, further k-points of its own for the field's response): 90 s on 16 vCPUs (AMD EPYC).", "pydefect, finite-size charge corrections, 10 runs: 2 to 3 s each on 4 vCPUs, summing to 26 s.", "Its runs, timed or not, include those on the perfect crystal, and any on an element, but not those behind its hull of competing phases."]}}